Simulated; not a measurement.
{"formula": "Zr2VAuN", "space_group": "P4/mmm", "property": "magnetic ground state among collinear orders", "method": {"name": "r²SCAN", "program": "dft", "known_error": "On metals of V to Ni other than oxides and halides in our tests, it told rightly whether a magnet has a net moment or is an antiferromagnet in 82 of 96, made strong magnets' net moments 14% too large on average, and gave moments to 13 of 22 that have no magnetic order. Its competing phases and elements may have used any of our builds. Put on one zero, their energies agreed within 0.13 meV per atom in nine of ten, but about one magnetic run in fifty ended in another state."}, "notes": ["The moments are spins alone, and a site's is that within a sphere whose radius is about 0.4 of its atom's shortest bond.", "The values with spin–orbit coupling rest on a further run, with no atom moved and the spins started along c. All the others leave it out.", "Plain r²SCAN's moments in the antiferromagnetic metals that we tested were about right where the measured ones are large, but 1 to 2 μB too high where those are about 2 μB or less. Plain r²SCAN also gives moments, small or large, to many metals that have no magnetic order."], "caution": "Some of these results are doubtful; see the notes after them.", "values": {"magnetic_order": "antiferromagnetic", "kind_of_order_is_decided_in_this_method": true, "net_moment_μB_per_formula_unit": 0.0, "site_moments_μB": {"V": [1.51, -1.51]}, "with_spin_orbit": {"sizes_of_spin_moments_μB": {"V": 1.52}}, "without_it_on_the_same_k_points": {"sizes_of_spin_moments_μB": {"V": 1.52}}, "list_of_orders": [{"order": "the ground state's order (spins opposed in all of the V–V pairs at 4.05 Å and none at 4.45 Å)", "energy_meV_per_magnetic_atom": -211}, {"order": "spins opposed in all of the V–V pairs at 4.05 Å and half at 4.45 Å", "energy_meV_per_magnetic_atom": -195}, {"order": "spins opposed in all of the V–V pairs at 4.05 Å and all at 4.45 Å", "energy_meV_per_magnetic_atom": -109}, {"order": "parallel spins", "energy_meV_per_magnetic_atom": 0}]}, "structure": {"cell": {"a": 4.453, "c": 4.04}, "sites": [["Zr", "2e", 0, 0.5, 0.5], ["V", "1a", 0, 0, 0], ["Au", "1c", 0.5, 0.5, 0], ["N", "1b", 0, 0, 0.5]], "relaxed_in": "r²SCAN", "starting_structure": "a calculated one from the Alexandria database"}, "ground_state": {"method": "r²SCAN", "program": "dft", "energy_above_hull_meV_per_atom": 17}, "notes_on_the_results": {"notes": ["By their coarse meshes of k-points, the list's energies can be several meV off.", "Spins are opposed in all of the V–V pairs at 4.04 Å and in none at 4.45 Å. The spins form alternating (001) layers, 4.0 Å apart. The pairs that N bridges at over 140° are V–N–V at 4.04 Å (180°), all opposed.", "This is the lowest state found from seven collinear starts. The list's distances and energies, per V, are from rougher runs with fewer k-points, on the structure relaxed from parallel spins. With the two compared states relaxed and with the full k-points, this state lies 204 meV per V below parallel spins. The list leaves out further states, from +11.0 up."]}}